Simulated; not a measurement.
{"formula": "LiTlS", "space_group": "P4/nmm", "property": "point defect", "of": {"defect": "interstitial S"}, "method": {"name": "r²SCAN+rVV10 supercell at one k-point, searched from several starting structures in PBEsol, corrected for its size, and set against HSE06's band edges", "program": "VASP 6.6.1, with our DFT code for the band edges and the permittivity, and pydefect 0.10.1 for the correction"}, "notes": ["Charges from 0 to −2 were calculated, in a supercell of 48 atoms whose images lie 11.1 Å apart. There, at one mean-value k-point, away from Γ, VASP relaxed nine defect structures with PBEsol, and then, with r²SCAN+rVV10, the best at each charge that the defect held. A relaxation stops, often at its first step in the second functional, once it is predicted to gain under 4 meV more in the first or 8 meV in the second, and that gain is counted. One that runs out of steps may have up to 50 meV left. The size correction (after Kumagai and Oba) uses a static permittivity of 12 to 83 by axis.", "The remaining notes are on the crystal's structure and ground state.", "The gap in r²SCAN+rVV10 is typically 20 to 30% too narrow, by our tests.", "With spin–orbit coupling a gap in r²SCAN+rVV10 is usually too narrow, so it needn't be nearer the real one than the gap without."], "caution": "Some of these results are doubtful; see the notes after them.", "values": {"host_band_gap_eV": 1.51, "stable_charges": [0, -2], "further_charges_may_be_stable": true, "transition_levels": [{"charges": "0/-2", "above_valence_band_eV": 1.45, "below_conduction_band_eV": 0.06}], "formation_energy_with_fermi_level_at_valence_band_top_eV": {"0": 0.78, "-1": 2.46, "-2": 3.69}, "formation_energy_with_fermi_level_in_mid_gap_eV": 0.78, "growth_for_these_energies": {"favours_the_defect": "most", "chemical_potentials_from_elements_at_0_K_eV": {"S": -0.11}, "in_equilibrium_with": ["the phases into which the crystal would decompose, in its place", "solid Li₂S from the Materials Project", "solid Tl₂S from the Materials Project", "solid LiTlS₂ (structure by analogy)"]}, "opposite_growth": {"chemical_potentials_from_elements_at_0_K_eV": {"S": -1.25}, "in_equilibrium_with": ["the phases into which the crystal would decompose, in its place", "elemental Tl", "solid Tl₂S from the Materials Project"], "adds_to_formation_energy_eV": 1.14}, "capture_of_a_carrier": {"charge_before": -2, "captures": "hole", "zero_phonon_line_eV": 1.23, "relaxation_energy_eV": 0.43, "mean_phonon_energy_meV": 32, "huang_rhys_factor": null, "classical_barrier_to_nonradiative_capture_eV": 0.36, "emission_peak_if_radiative_eV": 0.79, "emission_width_at_300_K_eV": 0.37}}, "structure": {"origin_choice": 2, "cell": {"a": 3.919, "c": 8.35}, "sites": [["Li", "2a", 0.75, 0.25, 0], ["Tl", "2c", 0.25, 0.25, 0.3427], ["S", "2c", 0.25, 0.25, 0.8288]], "relaxed_in": "r²SCAN+rVV10", "starting_structure": "a calculated one, made by putting other elements into a structure from the Materials Project or the Crystallography Open Database and relaxing it with the learned potential PET-OMat"}, "ground_state": {"method": "r²SCAN+rVV10", "program": "our DFT code", "energy_above_hull_meV_per_atom": 34, "magnetic_order": "none"}, "notes_on_the_results": {"notes": ["Aligned by the mean electrostatic potential, HSE06's valence-band top lies 0.24 eV below r²SCAN+rVV10's, and its conduction-band bottom 0.06 eV above r²SCAN+rVV10's, whose gap is 1.21 eV with the supercell's settings. These values leave out spin–orbit coupling, which narrows the ground state's gap by 0.15 eV. Unless it is said below, a deep level stays put while those edges move, so its depth changes by that edge's shift.", "The level (0/−2) takes more than one electron at once (negative U), and there the charge −1 lies 0.22 eV higher.", "At a charge of −2, it has 5 Tl at 2.54 to 2.99 Å and 1 S at 3.07 Å, and one Tl atom has moved 1.0 Å away from it. At a charge of 0, it has 1 S at 2.08 Å and 1 Li at 2.30 Å, and one S atom has moved 1.1 Å away from it.", "These energies put the crystal 34 meV per atom above its competing phases of other formulas, so it is taken as level with them, which narrows the chemical potentials' range or fixes them. From its element at 0 K, whatever else that would form, it costs 0.11 eV less.", "At a charge of −2 the defect can capture a hole from the valence-band top, which frees 1.23 eV. The atoms then move, by 5.7 amu^½ Å in mass-weighted distance, and give 0.43 eV to phonons, so the emission peaks at 0.79 eV. Of that relaxation, 0.16 eV is the correction for the cell's size, mostly for the ions' polarisation beyond it. The motion and its forces are only those within the cell. By the forces that set off that motion, the phonons' mean energy is 32 meV, and so the Huang–Rhys factor is 14. That makes the band 0.28 eV wide at half its height in the cold, and 0.37 eV at 300 K. The two states' parabolas cross 0.36 eV up, which is the classical barrier to capture without light. Any error in HSE06's gap passes into these energies. This capture is at the level (−1/−2), 1.23 eV above the valence-band top and 0.28 eV below the conduction-band bottom. That isn't among the levels above, since the state at a charge of −1 misses being stable by 0.22 eV where it comes nearest. In that state, with one unpaired electron and 62% of the atoms' spin on two S and one Tl, it has 5 Tl at 2.51 to 2.97 Å and 1 S at 2.80 Å, and one Tl atom has moved 0.8 Å away from it. Stiff modes rule the phonons' mean energy, and far softer ones the atoms' motion, so that Huang–Rhys factor can't be trusted. In our tests in GaN, this method's emission peaks were 0.15 to 0.9 eV too low.", "No run was made at a positive charge, since the search stops where PBEsol shows no level of the defect's own for more holes, so such a state isn't ruled out. That near the conduction-band bottom, and at so high a charge, (0/−2) may not lie in the gap at all, given the error of the correction for the cell's size.", "The level (0/−2) lies inside r²SCAN's own conduction band, and would leave the gap if it moved with that edge to HSE06's. Each charge's spin was chosen at a k-point that splits degenerate levels, and in PBEsol unless another came close there, so a higher one may be the true one. Only its likeliest places were calculated, so a lower one may have been missed. Only the nearest neighbours are listed, so longer bonds may be left out."], "on_the_method": {"known_error": "This sort of defect wasn't checked systematically, but donors' levels deeper than 0.1 eV were 0.4 eV from measured ones on average, and anion vacancies' 0.6 eV; formation energies were 0.5 eV off for Schottky and Frenkel pairs, nearly all in halides, and a like calculation of neutral oxygen vacancies was 0.8 eV off."}}, "run_times": {"this_property": ["Our DFT code, r²SCAN single point, 2 runs (6 atoms): 5 s (64 k-points) and 7 s (294 k-points) on 4 vCPUs (Intel Xeon).", "Our DFT code, r²SCAN single point with band energies, 4 runs (6 atoms): from 5 s (64 k-points, bands at 20 k-points) to 8 s (64 k-points, bands at 64 k-points) on 4 vCPUs (Intel Xeon), summing to 24 s.", "Our DFT code, HSE06 single point with band energies (6 atoms, 128 k-points, bands at 4 k-points): 35 s on 16 vCPUs (Intel Xeon).", "Our DFT code, r²SCAN DFPT Γ-point phonons, permittivity and Born charges with their ground state (6 atoms, 128 k-points, further k-points of its own for the field's response): 31 s on 16 vCPUs (Intel Xeon).", "Our DFT code, r²SCAN DFPT Γ-point phonons with their ground state (6 atoms, 432 k-points): 33 s on 16 vCPUs (Intel Xeon).", "pydefect, finite-size charge corrections, 8 runs: 2 to 4 s each on 4 vCPUs (AMD EPYC), summing to 23 s.", "Its runs, timed or not, include those on the perfect crystal, and any on an element, but not those behind its hull of competing phases."]}}